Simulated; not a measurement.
{"formula": "SiC", "crystal": "4H-SiC", "space_group": "P6_3mc", "property": "how much a point defect lowers the lattice thermal conductivity", "of": {"defect": "Cr between the atoms", "charge": 1, "unpaired_electrons": 1, "masses_amu": {"Cr": 52.0}, "1e20_per_cm3_as_percent_of_the_atoms": 0.1}, "series": ["Defects between the atoms in 4H-SiC, at a charge of +1, as scatterers of heat", "Cr between the atoms in 4H-SiC, at each charge, as a scatterer of heat", "Cr between the atoms in different crystals, at a charge of +1, as a scatterer of heat"], "method": {"programs": "VASP 6.6.1 for the forces, phono3py 4.13 for three-phonon scattering and the Boltzmann equation, FourPhonon 1.3 for four-phonon scattering, and our own scripts for the sum over the three lowest branches, isotope scattering (by Tamura's formula), relaxations, force constants and T-matrix", "steps": ["The defect's spin and starting structure were taken from a separate search of ours in VASP, among several structures. By that search's energies in r²SCAN, set against HSE06's band edges, this is its stable charge for Fermi levels from 1.2 to 2.38 eV above the valence-band top, in a gap of 3.14 eV.", "It was relaxed in r²SCAN in supercells of 72 and 256 sites, and from r²SCAN's structure in HSE06 and in PBEsol in 72, each at that method's own lattice constants, in a uniform background charge, with its spin held. Since one k-point can distort a defect in the small supercell, r²SCAN relaxed it there with 3 symmetric ones, and the force that one alone then leaves was taken out of the other two methods' relaxations. Its distances and stretching constants are given for the large supercell in r²SCAN, and for the small one in the other two. ", "In each of those, force constants were calculated for the guest and its first neighbours, and for any far-moved or spin-bearing atoms and their neighbours, by moves of ±0.02 Å, with symmetry used for equivalent atoms. HSE06 and PBEsol take the change from the small supercell to the large one from r²SCAN. Further out, to about 8 Å, the change in the force constants comes from the defect's strain and the pure crystal's third-order constants.", "Each phonon's rate of scattering is the T-matrix's, which holds to all orders for one defect in an endless crystal (after Mingo and others, 2010). It's averaged over the defect's orientations, multiplied by the concentration, and added to the phonon's other rates. A rate that is given for a frequency is a weighted mean over the phonons within about 12% of it, each scaled to it as the fourth power (or within about 20% and as the square, for the pure crystal's). So near a sharp resonance it can be far from the rate at that very frequency. Mass and bonds interfere, so their separate parts don't add up to the whole. A resonance here is a frequency at which one scattering channel's phase shift rises through an odd multiple of π/2, where that channel scatters as strongly as it can. It may be sharp or very broad, and is counted only if the shift goes on by at least 0.1π before it falls back. The shifts are found with the crystal's spectrum smoothed over about 0.2% of its highest frequency, so a resonance that needs a sharper feature of that spectrum, such as a flat band's edge, isn't counted. In 200 tests on coarser grids of frequencies and wavevectors, 96% gave the same result within 3%. In the others the lowest resonance moved by up to 60%, or was found on only one grid.", "The pure crystal was relaxed in each method, at 0 K and with no thermal expansion. HSE06's was relaxed in r²SCAN with the hybrid's change in the forces and stress added, as found in a supercell of 72 atoms.", "Its harmonic force constants come from moving each atom by ±0.02 Å, in r²SCAN in a supercell of 256 atoms. HSE06's and PBEsol's are those, plus the method's own difference from r²SCAN in 72 atoms. Each supercell has one k-point, away from Γ, and a cutoff of 420 eV. The dipoles' long-range part has VASP's Born charges in PBEsol, and the electronic permittivity in r²SCAN from our DFT code. It's multiplied by 1.02 in HSE06 and 0.92 in PBEsol, as fitted to their distant force constants.", "Its third- and fourth-order constants were fitted to the forces in small, randomly shaken supercells, in r²SCAN and in PBEsol. HSE06 has no fit of its own. It takes r²SCAN's, with the third order multiplied by 1.03, the ratio of the two methods' cubic forces in one shaken supercell.", "The conductivity is the lattice's alone, with three-phonon, four-phonon and natural isotope scattering, and is a mean over directions unless one is named. Relaxation times were summed over a mesh of 3,703 wavevectors, except in the three lowest branches, which our own script summed over 6,000 distinct ones that crowd towards Γ. There the three- and four-phonon rates are interpolated, with the three-phonon ones near Γ calculated on meshes two and four times as fine. For longer waves than were calculated, both are taken to fall as the square of the frequency. What the full solution of the Boltzmann equation adds to the relaxation times' result was taken from a mesh of 1,125 wavevectors, and the tunnelling between branches was added."], "known_error": "This method missed our pass mark against measurements at 300 K. For 11 impurities that give few free carriers, r²SCAN's added thermal resistivity is typically off by a factor of 1.6, either way, where the mark was 1.5. The worst three are off by 2.5 to 3, and the conductivity itself typically by 22%. Of 21 pairs of their samples that differ clearly, 15 are in the right order. A twelfth impurity gave no result. No interstitial is in that check. It's much worse for dopants that give free carriers. For five in Si, 3C-SiC and GaN, the measured added resistivity is typically four times r²SCAN's, and can be far more, probably because the carriers' own scattering is left out. So these values aren't those of a crystal with that many free carriers. The change in the force constants is cut off beyond the nearest atoms, in every method alike. Against r²SCAN's own forces for a frozen sound wave, on ten dopants, that put the bonds' part of the scattering off by about 10% in the middle of the acoustic band, and by a typical factor of 1.5 (2.7 at worst) at the lowest frequencies tested, either way. Against published calculations of 12 defects, r²SCAN's added resistivity is within 40% for nine. For three shallow dopants it's about two to four times smaller than theirs, which we haven't explained."}, "results": {"r²SCAN": {"mean_conductivity_at_300_K_without_free_carriers_W_per_m_K": {"pure": 412, "1e17 per cm³": 411, "1e18 per cm³": 405, "1e19 per cm³": 359, "1e20 per cm³": 211, "1e21 per cm³": 78.4}, "defects_per_cm3_that_lower_it_by": {"a tenth": 7.2e+18, "half": 1.1e+20}, "with_1e20_defects_per_cm3": {"fall_at_300_K_percent": 49, "added_thermal_resistivity_at_300_K_m_K_per_kW": 2.3, "conductivity_at_300_K_with_part_of_the_scattering_W_per_m_K": {"the change of the bonds alone, as if the guest had no mass": 299}, "other_conductivities_W_per_m_K": {"across c, at 300 K": {"pure": 438, "with_defects": 219}, "along c, at 300 K": {"pure": 360, "with_defects": 194}, "at 200 K": {"pure": 898, "with_defects": 360}, "at 400 K": {"pure": 260, "with_defects": 152}, "at 600 K": {"pure": 150, "with_defects": 102}, "with boundaries that limit free paths to 20 nm, at 300 K": {"pure": 32.1, "with_defects": 24.0}, "with boundaries that limit free paths to 100 nm, at 300 K": {"pure": 93.8, "with_defects": 52.4}, "with boundaries that limit free paths to 1000 nm, at 300 K": {"pure": 233, "with_defects": 106}}, "below_which_half_of_the_heat_is_carried_by_relaxation_times_at_300_K": {"frequency_THz": {"pure": 5.1}, "free_path_nm": {"pure": 700}}, "mean_scattering_rates_of_phonons_at_300_K_per_ns": {"2 THz": {"by_the_defects": 0.29, "by_their_bonds_alone": 0.039, "in_the_pure_crystal": 1.9}, "3 THz": {"by_the_defects": 1.6, "by_their_bonds_alone": 0.22, "in_the_pure_crystal": 6.6}, "4 THz": {"by_the_defects": 5.7, "by_their_bonds_alone": 0.8, "in_the_pure_crystal": 6.6}, "6 THz": {"by_the_defects": 38, "by_their_bonds_alone": 5.9, "in_the_pure_crystal": 22}, "8 THz": {"by_the_defects": 140, "by_their_bonds_alone": 66, "in_the_pure_crystal": 30}, "12 THz": {"by_the_defects": 120, "by_their_bonds_alone": 110, "in_the_pure_crystal": 100}}}, "lowest_resonance": {"frequency_THz": 9.3}, "the_guest's_neighbours": [{"to": "3 Si", "distance_Å": 2.13, "stretching_constant_eV_per_Å2": 14.4}, {"to": "3 C", "distance_Å": 2.14, "stretching_constant_eV_per_Å2": 9.0}, {"to": "3 C", "distance_Å": 2.27, "stretching_constant_eV_per_Å2": 4.1}], "principal_stiffnesses_against_moving_that_atom_alone_eV_per_Å2": {"Cr": [22.0, 32.2, 32.2]}}, "HSE06": {"mean_conductivity_at_300_K_without_free_carriers_W_per_m_K": {"pure": 454, "1e17 per cm³": 453, "1e18 per cm³": 446, "1e19 per cm³": 395, "1e20 per cm³": 228, "1e21 per cm³": 82.5}, "defects_per_cm3_that_lower_it_by": {"a tenth": 7.3e+18, "half": 1e+20}, "with_1e20_defects_per_cm3": {"fall_at_300_K_percent": 50, "added_thermal_resistivity_at_300_K_m_K_per_kW": 2.2, "conductivity_at_300_K_with_part_of_the_scattering_W_per_m_K": {"the change of the bonds alone, as if the guest had no mass": 330}, "other_conductivities_W_per_m_K": {"across c, at 300 K": {"pure": 482, "with_defects": 237}, "along c, at 300 K": {"pure": 396, "with_defects": 210}, "at 200 K": {"pure": 973, "with_defects": 380}, "at 400 K": {"pure": 287, "with_defects": 166}, "at 600 K": {"pure": 165, "with_defects": 112}, "with boundaries that limit free paths to 20 nm, at 300 K": {"pure": 33.0, "with_defects": 25.1}, "with boundaries that limit free paths to 100 nm, at 300 K": {"pure": 98.2, "with_defects": 55.8}, "with boundaries that limit free paths to 1000 nm, at 300 K": {"pure": 251, "with_defects": 114}}, "below_which_half_of_the_heat_is_carried_by_relaxation_times_at_300_K": {"frequency_THz": {"pure": 5.1}, "free_path_nm": {"pure": 820}}, "mean_scattering_rates_of_phonons_at_300_K_per_ns": {"2 THz": {"by_the_defects": 0.29, "by_their_bonds_alone": 0.038, "in_the_pure_crystal": 1.8}, "3 THz": {"by_the_defects": 1.6, "by_their_bonds_alone": 0.21, "in_the_pure_crystal": 6.0}, "4 THz": {"by_the_defects": 5.5, "by_their_bonds_alone": 0.73, "in_the_pure_crystal": 5.9}, "6 THz": {"by_the_defects": 34, "by_their_bonds_alone": 5.2, "in_the_pure_crystal": 20}, "8 THz": {"by_the_defects": 120, "by_their_bonds_alone": 60, "in_the_pure_crystal": 30}, "12 THz": {"by_the_defects": 120, "by_their_bonds_alone": 110, "in_the_pure_crystal": 91}}}, "lowest_resonance": {"frequency_THz": 9.8}, "the_guest's_neighbours": [{"to": "3 Si", "distance_Å": 2.11, "stretching_constant_eV_per_Å2": 14.7}, {"to": "3 C", "distance_Å": 2.13, "stretching_constant_eV_per_Å2": 9.5}, {"to": "3 C", "distance_Å": 2.25, "stretching_constant_eV_per_Å2": 4.7}], "principal_stiffnesses_against_moving_that_atom_alone_eV_per_Å2": {"Cr": [23.7, 33.0, 33.0]}}, "PBEsol": {"mean_conductivity_at_300_K_without_free_carriers_W_per_m_K": {"pure": 415, "1e17 per cm³": 414, "1e18 per cm³": 408, "1e19 per cm³": 362, "1e20 per cm³": 210, "1e21 per cm³": 76.5}, "defects_per_cm3_that_lower_it_by": {"a tenth": 7.5e+18, "half": 1e+20}, "with_1e20_defects_per_cm3": {"fall_at_300_K_percent": 49, "added_thermal_resistivity_at_300_K_m_K_per_kW": 2.4, "conductivity_at_300_K_with_part_of_the_scattering_W_per_m_K": {"the change of the bonds alone, as if the guest had no mass": 302}, "other_conductivities_W_per_m_K": {"across c, at 300 K": {"pure": 440, "with_defects": 218}, "along c, at 300 K": {"pure": 363, "with_defects": 193}, "at 200 K": {"pure": 888, "with_defects": 348}, "at 400 K": {"pure": 262, "with_defects": 153}, "at 600 K": {"pure": 151, "with_defects": 103}, "with boundaries that limit free paths to 20 nm, at 300 K": {"pure": 31.6, "with_defects": 23.8}, "with boundaries that limit free paths to 100 nm, at 300 K": {"pure": 92.0, "with_defects": 52.4}, "with boundaries that limit free paths to 1000 nm, at 300 K": {"pure": 230, "with_defects": 107}}, "below_which_half_of_the_heat_is_carried_by_relaxation_times_at_300_K": {"frequency_THz": {"pure": 4.9}, "free_path_nm": {"pure": 850}}, "mean_scattering_rates_of_phonons_at_300_K_per_ns": {"2 THz": {"by_the_defects": 0.33, "by_their_bonds_alone": 0.041, "in_the_pure_crystal": 2.2}, "3 THz": {"by_the_defects": 1.8, "by_their_bonds_alone": 0.23, "in_the_pure_crystal": 6.0}, "4 THz": {"by_the_defects": 6.3, "by_their_bonds_alone": 0.84, "in_the_pure_crystal": 5.8}, "6 THz": {"by_the_defects": 40, "by_their_bonds_alone": 7.4, "in_the_pure_crystal": 23}, "8 THz": {"by_the_defects": 130, "by_their_bonds_alone": 84, "in_the_pure_crystal": 35}, "12 THz": {"by_the_defects": 130, "by_their_bonds_alone": 110, "in_the_pure_crystal": 100}}}, "lowest_resonance": {"frequency_THz": 8.9}, "the_guest's_neighbours": [{"to": "3 C", "distance_Å": 2.12, "stretching_constant_eV_per_Å2": 8.5}, {"to": "3 Si", "distance_Å": 2.13, "stretching_constant_eV_per_Å2": 13.9}, {"to": "3 C", "distance_Å": 2.26, "stretching_constant_eV_per_Å2": 3.7}], "principal_stiffnesses_against_moving_that_atom_alone_eV_per_Å2": {"Cr": [20.1, 30.6, 30.6]}}}, "agreement": "At 300 K, 1e20 of these defects per cm³ lower the mean conductivity by 49% in r²SCAN, 50% in HSE06 and 49% in PBEsol. So the methods agree closely on the added resistivity, whose largest value is 1.08 times the smallest. The lowest resonance is at 9.3 THz in r²SCAN, 9.8 THz in HSE06 and 8.9 THz in PBEsol.", "structure": {"host": {"cell_in_Å": {"r²SCAN": {"a": 3.076, "c": 10.071}, "HSE06": {"a": 3.069, "c": 10.048}, "PBEsol": {"a": 3.079, "c": 10.08}}, "sites_in_r²SCAN": [["Si", "2a", 0.0, 0.0, 0.0], ["Si", "2b", 0.3333, 0.6667, 0.25], ["C", "2a", 0.0, 0.0, 0.1874], ["C", "2b", 0.3333, 0.6667, 0.4381]], "starting_structure": "a calculated one from the Alexandria database"}, "the_guest's_place_in_r²SCAN_as_fractions_of_the_cell": [0.666, 0.333, 0.328], "nearby_atoms_in_r²SCAN_in_Å_from_the_guest_with_x_along_a_and_y_in_the_plane_of_a_and_b": [["Cr", 0.0, 0.0, 0.0], ["Si", -1.69, 0.98, -0.86], ["Si", 0.0, -1.95, -0.86], ["C", 0.0, -1.81, 1.14], ["Si", 1.69, 0.97, -0.85], ["C", -1.56, 0.91, 1.14], ["C", 1.57, 0.91, 1.13], ["C", -1.54, -0.89, -1.4], ["C", 1.54, -0.89, -1.4], ["C", 0.0, 1.78, -1.4], ["Si", -1.58, -0.91, 1.77], ["Si", 1.58, -0.91, 1.77], ["Si", 0.0, 1.83, 1.77]]}, "notes": {"on all the methods": ["These values are for this defect alone, spread at random, with no clusters or precipitates. The higher concentrations may be far more than the crystal can dissolve.", "A charged defect comes with free carriers or with other defects that balance its charge, and their own scattering is left out, as is any heat that carriers conduct. For a shallow dopant, the free carriers can scatter more than the dopant does.", "The charge's pull on the ions is included only within the supercell. In 16 tests in r²SCAN, carrying it on to 11 Å by Coulomb's law typically raised the added resistivity by about 10% (from −4 to +21%), so it's probably a little low here, unless other charges screen that pull. The rates at the lowest frequencies typically rose by half, and at most nearly threefold, while some others fell. In 56 more tests it moved the lowest resonance by over 10% in about a tenth, and at most by a factor of two.", "Scattering by the defect's spin, or by its hopping between equivalent distortions, is left out.", "Spin–orbit coupling is left out.", "In r²SCAN, the added resistivity at 1e20 per cm³ changes by 2.6% without the finest mesh of wavevectors, by relaxation times.", "The pure crystal's own force constants and scattering rates were calculated once beforehand, in 392 core-hours, which the runs below leave out.", "VASP prints its BRMIX warning once in a charged cell's first, rough run, since that starts from neutral atoms' density. That one is harmless."]}, "run_times": ["r²SCAN relaxation in VASP, 2 runs (73 to 257 atoms): 849 to 2,973 s each on 32 vCPUs (AMD EPYC, Intel Xeon).", "r²SCAN relaxation in VASP (73 atoms): 170 s on 16 vCPUs (AMD EPYC).", "r²SCAN force constants in VASP (73 atoms): 1,578 s on 16 vCPUs (Intel Xeon).", "the change in the force constants, and the supercell's stability, 4 runs: 2 to 3 s each on 4 vCPUs (AMD EPYC, Intel Xeon).", "r²SCAN force constants in VASP, 5 runs (257 atoms): 3,496 to 6,486 s each on 32 vCPUs (AMD EPYC, Intel Xeon).", "the T-matrix, and the Boltzmann equation in phono3py, 3 runs: 245 to 314 s each on 16 vCPUs (AMD EPYC, Intel Xeon).", "the scattering's phase shifts, for any resonances, 3 runs: 67 to 68 s each on 16 vCPUs (AMD EPYC).", "HSE06 relaxation in VASP (73 atoms): 523 s on 16 vCPUs (Intel Xeon).", "HSE06 single point, with the orbitals' phases, in VASP (73 atoms): 321 s on 16 vCPUs (Intel Xeon).", "HSE06 force constants in VASP, 3 runs (73 atoms): 1,215 to 2,901 s each on 16 vCPUs (AMD EPYC).", "PBEsol relaxation in VASP (73 atoms): 192 s on 16 vCPUs (AMD EPYC).", "PBEsol force constants in VASP (73 atoms): 1,978 s on 16 vCPUs (Intel Xeon)."]}